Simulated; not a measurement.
{"subject": "Diffusion of Si along the Σ13 (320)[001] symmetric tilt boundary of Cu (fcc)", "series": ["Solutes and the host's own atoms diffusing along the Σ13 (320)[001] symmetric tilt boundary of Cu (fcc), in which the moving element changes", "Diffusion of Si along grain boundaries of Cu (fcc), in which the boundary changes", "Diffusion of Si along the Σ13 (320)[001] symmetric tilt boundary of metals, in which the host changes"], "method": "Plane-wave PAW r²SCAN, at a cutoff of 450 eV, with no spin–orbit coupling, zero-point energy, tunnelling or entropy. The periodic cell has 150 sites and one defect, 8.4 Å from its images. Its size is fixed, as are the atoms at its second boundary, 12.6 Å away. The perfect crystal's cell has 108 sites, and meshes that are about as dense. A learned potential proposed the defect's forms and the hops between them, some of several atoms at once, within about 4.5 Å of the boundary. An optimiser of ours then relaxed on r²SCAN's forces the forms that might be lowest, and the forms and saddles of the lowest routes, aiming at 0.03 eV/Å, on 6 k-points and with a Gaussian smearing of 0.25 eV. Those runs had no spin. It passed by those of the host's hops that the potential, corrected by the case's DFT results, put about 0.3 eV or more under their route's top. Hops in which atoms pass from site to site in a ring round the cell were left out. Each relaxed hop was traced from end to end, in steps that move no atom by more than about 1 Å, so a short one may have no points but its ends and its top. No frequencies were calculated. Each energy is a single point on 35 k-points, with a search for lower electronic states, extrapolated from a smearing of 0.15 eV. There the program solves a few k-points and interpolates to the rest, and the search's trials take a coarser mesh. The other methods are such single points on r²SCAN's deciding structures, on 35 k-points, scaled to their own volume of Cu: PBEsol (360 eV, lengths × 0.9964) and RPBE (360 eV, lengths × 1.0269). Lengths, charges and moments are r²SCAN's. A route is a chain of hops that carries Si on without end, at least partly along the named direction, and its migration barrier is its highest point over that defect's lowest form. A guest and its vacancy or extra atom travel together, within about half the cell's width, so routes on which they part are left out. Each activation energy counts from the lowest state in its own cell, so where the boundary binds the mover it can have a higher one than the crystal and still carry more. An activation energy adds the cost of forming that defect from the lowest state of Si in the same cell, with the host's atoms taken from or given to the perfect crystal.", "known_errors": "In random cases without a gap, a second search, twice as hard and on another potential, changed the easiest direction's value by 0.03 eV on average (2% of the mean value), and by over 0.1 eV in 4 of 32, and the other direction's by 0.02 eV on average (1% of the mean value), and by over 0.1 eV in 3 of 32. In tests, mostly of metals' grain boundaries, a new search in a cell of about twice the area changed the easiest direction's value by 0.15 eV on average (8% of the mean value), and by over 0.1 eV in 7 of 12, and the other direction's by 0.13 eV on average (6% of the mean value), and by over 0.1 eV in 3 of 11. One ordered boundary or interface at 0 K isn't a real one, which is more disordered and has many routes.", "lab_check": "This sort missed its lab check, of activation energies in metals. Differences between guests in one metal were off by 0.41 eV, or 148% of their measured size. Differences between metals' self-diffusion were off by 0.50 eV, or 54% of their measured size. Most guests' measurements are of the triple product, which includes segregation, and were compared with the route's top over the guest in the perfect crystal. The median of three of our higher-energy boundaries stood for a polycrystal. Each was taken in its easiest direction, though a real polycrystal needs the harder ones too.", "clean_boundary": {"method": "r²SCAN", "crystal": "fcc", "sigma": 13, "disorientation_deg": 22.62, "energy_J_m2": 0.842, "excess_volume_A": 0.23, "work_of_separation_J_m2": 3.01, "roomiest_hole_radius_A": 1.97, "roomiest_hole_radius_in_the_bulk_A": 1.79, "repeat_in_coincidence_cells": 1, "found_by": "A search of 3,648 trials on interatomic potentials, ranked by the learned PET-MAD, varied the grains' slide, the boundary's number of atoms and its repeat, at the crystal's composition. r²SCAN relaxed the lowest candidates, and this is the lowest of those that ended soundly, or the simplest that ties with it. Another form lies within 3% of its energy."}, "doubts": ["Some of these results are doubtful; see the notes after them."], "in_the_perfect_crystal": [{"defect": "Si on a site", "searched": {"PET-MAD": {"starts": 5, "forms": 1}, "r²SCAN": {"forms": 1}}, "forms": [{"form": "A", "Si": {"neighbours_A": {"Cu": [2.52, 2.52, 2.52, 2.52, 2.52, 2.52, 2.52, 2.52, 2.52, 2.52, 2.52, 2.52]}, "next_atom_beyond_those_A": 3.6, "Voronoi_volume_A3": 11.3, "from_the_nearest_Cu_site_A": 0.0, "Bader_charge_e": 0.1}, "over_the_lowest_form_eV": {"r²SCAN": 0.0}}], "lowest_form_over_the_lowest_state_of_Si_here_eV": {"r²SCAN": 0.0, "PBEsol": 0.0, "RPBE": 0.0}}, {"defect": "Si in place of Cu, with one Cu vacancy", "searched": {"PET-MAD": {"starts": 20, "forms": 6, "paths": 10}, "r²SCAN": {"forms": 3, "paths": 2}}, "forms": [{"form": "A", "Si": {"neighbours_A": {"Cu": [2.48, 2.48, 2.48, 2.48, 2.51, 2.52, 2.52, 2.52, 2.52, 2.52, 2.53]}, "next_atom_beyond_those_A": 3.58, "Voronoi_volume_A3": 11.9, "from_the_nearest_Cu_site_A": 0.01, "Bader_charge_e": 0.11}, "emptiest_Cu_site_before_it_was_emptied": {"neighbours_A": {"Cu": [2.53, 2.53, 2.53, 2.53, 2.53, 2.53, 2.53, 2.53, 2.53, 2.53, 2.53, 2.53]}, "next_atom_beyond_those_A": 3.58, "Voronoi_volume_A3": 11.4}, "nearest_atom_to_that_site_now_A": 2.47, "Si_to_that_A": 2.52, "over_the_lowest_form_eV": {"r²SCAN": 0.0}}, {"form": "B", "Si": {"neighbours_A": {"Cu": [2.5, 2.5, 2.5, 2.5, 2.51, 2.51, 2.52, 2.52, 2.53, 2.53, 2.53, 2.53]}, "next_atom_beyond_those_A": 3.6, "Voronoi_volume_A3": 11.3, "from_the_nearest_Cu_site_A": 0.03, "Bader_charge_e": 0.09}, "emptiest_Cu_site_before_it_was_emptied": {"neighbours_A": {"Cu": [2.53, 2.53, 2.53, 2.53, 2.53, 2.53, 2.53, 2.53, 2.53, 2.53, 2.53, 2.53]}, "next_atom_beyond_those_A": 3.58, "Voronoi_volume_A3": 11.4}, "nearest_atom_to_that_site_now_A": 2.49, "Si_to_that_A": 3.54, "over_the_lowest_form_eV": {"r²SCAN": 0.04}}], "lowest_form_over_the_lowest_state_of_Si_here_eV": {"r²SCAN": 1.04, "PBEsol": 1.14, "RPBE": 0.91}, "main_hops": [{"hop": 1, "between_forms": ["A", "A"], "atoms_that_move_A": [["Cu", 2.42]], "Cu_at_the_top": {"neighbours_A": {"Si": [2.29], "Cu": [2.33, 2.35, 2.36, 2.67, 2.67, 2.76, 2.76]}, "next_atom_beyond_those_A": 3.26, "Voronoi_volume_A3": 14.3, "Bader_charge_e": 0.02}, "top_over_its_two_ends_eV": {"r²SCAN": [0.69, 0.69]}, "top_over_the_lowest_form_eV": {"r²SCAN": 0.69}}, {"hop": 2, "between_forms": ["A", "A"], "atoms_that_move_A": [["Si", 2.52]], "Si_at_the_top": {"neighbours_A": {"Cu": [2.28, 2.29, 2.29, 2.29, 2.72, 2.72, 2.72, 2.73]}, "next_atom_beyond_those_A": 3.33, "Voronoi_volume_A3": 14.1, "Bader_charge_e": 0.31}, "top_over_its_two_ends_eV": {"r²SCAN": [0.77, 0.77]}, "top_over_the_lowest_form_eV": {"r²SCAN": 0.77}}], "lowest_route_in_any_direction": {"hops_in_a_repeat": 4, "repeat_A": 2.53, "highest_hop": 2, "migration_barrier_eV": {"r²SCAN": 0.77, "PBEsol": 0.73, "RPBE": 0.65}}}, {"defect": "Si as an interstitial, or on a site beside an interstitial Cu atom", "not_calculated": "The learned potential put this defect's forms, and any routes that it found, over 1 eV above another's."}], "at_the_boundary": [{"defect": "Si on a site", "searched": {"PET-MAD": {"starts": 26, "forms": 10}, "r²SCAN": {"forms": 1}}, "forms": [{"form": "A", "Si": {"height_A": 1.16, "neighbours_A": {"Cu": [2.25, 2.33, 2.39, 2.39, 2.4, 2.4, 2.46, 2.46, 2.47, 2.77]}, "next_atom_beyond_those_A": 3.31, "Voronoi_volume_A3": 10.9, "from_the_nearest_Cu_site_A": 0.1, "Bader_charge_e": 0.21}, "over_the_lowest_form_eV": {"r²SCAN": 0.0}}], "lowest_form_over_the_lowest_state_of_Si_here_eV": {"r²SCAN": 0.0, "PBEsol": 0.0, "RPBE": 0.0}}, {"defect": "Si in place of Cu, with one Cu vacancy", "searched": {"PET-MAD": {"starts": 207, "forms": 162, "paths": 193}, "r²SCAN": {"forms": 13, "paths": 12, "further_tops_looked_at": 4}}, "forms": [{"form": "A", "Si": {"height_A": 1.23, "neighbours_A": {"Cu": [2.25, 2.28, 2.35, 2.38, 2.38, 2.39, 2.4, 2.42, 2.43]}, "next_atom_beyond_those_A": 3.11, "Voronoi_volume_A3": 10.5, "from_the_nearest_Cu_site_A": 0.25, "Bader_charge_e": 0.23}, "emptiest_Cu_site_before_it_was_emptied": {"height_A": 1.13, "neighbours_A": {"Cu": [2.27, 2.36, 2.41, 2.41, 2.45, 2.45, 2.51, 2.51, 2.53, 2.68]}, "next_atom_beyond_those_A": 3.32, "Voronoi_volume_A3": 11.3}, "nearest_atom_to_that_site_now_A": 1.81, "Si_to_that_A": 3.53, "over_the_lowest_form_eV": {"r²SCAN": 0.0}}, {"form": "B", "Si": {"height_A": 1.11, "neighbours_A": {"Cu": [2.25, 2.33, 2.38, 2.4, 2.4, 2.45, 2.47, 2.47, 2.5, 2.64]}, "next_atom_beyond_those_A": 3.35, "Voronoi_volume_A3": 10.9, "from_the_nearest_Cu_site_A": 0.08, "Bader_charge_e": 0.22}, "emptiest_Cu_site_before_it_was_emptied": {"height_A": 1.13, "neighbours_A": {"Cu": [2.27, 2.36, 2.41, 2.41, 2.45, 2.45, 2.51, 2.51, 2.53, 2.68]}, "next_atom_beyond_those_A": 3.32, "Voronoi_volume_A3": 11.3}, "nearest_atom_to_that_site_now_A": 1.73, "Si_to_that_A": 4.19, "over_the_lowest_form_eV": {"r²SCAN": 0.09}}, {"form": "C", "Si": {"height_A": 2.45, "neighbours_A": {"Cu": [2.36, 2.42, 2.42, 2.43, 2.43, 2.45, 2.53, 2.55, 2.57, 2.6, 2.69]}, "next_atom_beyond_those_A": 3.42, "Voronoi_volume_A3": 11.5, "from_the_nearest_Cu_site_A": 0.09, "Bader_charge_e": 0.14}, "emptiest_Cu_site_before_it_was_emptied": {"height_A": 1.13, "neighbours_A": {"Cu": [2.27, 2.36, 2.41, 2.41, 2.45, 2.45, 2.51, 2.51, 2.53, 2.68]}, "next_atom_beyond_those_A": 3.32, "Voronoi_volume_A3": 11.3}, "nearest_atom_to_that_site_now_A": 1.8, "Si_to_that_A": 2.48, "over_the_lowest_form_eV": {"r²SCAN": 0.18}}, {"form": "D", "Si": {"height_A": 1.77, "neighbours_A": {"Cu": [2.34, 2.34, 2.41, 2.41, 2.44, 2.51, 2.65, 2.7, 2.7, 2.74, 2.74]}, "next_atom_beyond_those_A": 3.24, "Voronoi_volume_A3": 12.1, "from_the_nearest_Cu_site_A": 0.05, "Bader_charge_e": 0.16}, "emptiest_Cu_site_before_it_was_emptied": {"height_A": 1.13, "neighbours_A": {"Cu": [2.27, 2.36, 2.41, 2.41, 2.45, 2.45, 2.51, 2.51, 2.53, 2.68]}, "next_atom_beyond_those_A": 3.32, "Voronoi_volume_A3": 11.3}, "nearest_atom_to_that_site_now_A": 1.8, "Si_to_that_A": 4.96, "over_the_lowest_form_eV": {"r²SCAN": 0.26}}, {"form": "E", "Si": {"height_A": 1.25, "neighbours_A": {"Cu": [2.45, 2.45, 2.46, 2.52, 2.52, 2.53, 2.56, 2.57, 2.59, 2.61, 2.63, 2.64]}, "next_atom_beyond_those_A": 3.53, "Voronoi_volume_A3": 11.6, "from_the_nearest_Cu_site_A": 0.04, "Bader_charge_e": 0.08}, "emptiest_Cu_site_before_it_was_emptied": {"height_A": 1.13, "neighbours_A": {"Cu": [2.27, 2.36, 2.41, 2.41, 2.45, 2.45, 2.51, 2.51, 2.53, 2.68]}, "next_atom_beyond_those_A": 3.32, "Voronoi_volume_A3": 11.3}, "nearest_atom_to_that_site_now_A": 1.75, "Si_to_that_A": 4.31, "over_the_lowest_form_eV": {"r²SCAN": 0.36}}, {"form": "F", "Si": {"height_A": 1.47, "neighbours_A": {"Cu": [2.27, 2.31, 2.35, 2.38, 2.43, 2.44, 2.5, 2.58, 2.58, 2.64]}, "next_atom_beyond_those_A": 3.42, "Voronoi_volume_A3": 11.4, "from_the_nearest_Cu_site_A": 0.82, "Bader_charge_e": 0.2}, "emptiest_Cu_site_before_it_was_emptied": {"height_A": 2.45, "neighbours_A": {"Cu": [2.45, 2.45, 2.46, 2.46, 2.47, 2.49, 2.51, 2.55, 2.55, 2.62, 2.62, 2.62]}, "next_atom_beyond_those_A": 3.44, "Voronoi_volume_A3": 11.3}, "nearest_atom_to_that_site_now_A": 1.55, "Si_to_that_A": 1.74, "host_atoms_well_off_their_sites": 3, "over_the_lowest_form_eV": {"r²SCAN": 0.48}}, {"form": "G", "Si": {"height_A": 1.21, "neighbours_A": {"Cu": [2.25, 2.34, 2.36, 2.36, 2.38, 2.39, 2.43, 2.43, 2.44]}, "next_atom_beyond_those_A": 2.9, "Voronoi_volume_A3": 10.7, "from_the_nearest_Cu_site_A": 0.24, "Bader_charge_e": 0.21}, "emptiest_Cu_site_before_it_was_emptied": {"height_A": 3.82, "neighbours_A": {"Cu": [2.46, 2.46, 2.49, 2.5, 2.5, 2.55, 2.56, 2.57, 2.57, 2.57, 2.57, 2.59]}, "next_atom_beyond_those_A": 3.37, "Voronoi_volume_A3": 11.5}, "nearest_atom_to_that_site_now_A": 2.3, "Si_to_that_A": 3.17, "over_the_lowest_form_eV": {"r²SCAN": 0.83}}], "lowest_form_over_the_lowest_state_of_Si_here_eV": {"r²SCAN": 0.19, "PBEsol": 0.18, "RPBE": 0.13}, "main_hops": [{"hop": 1, "between_forms": ["one that isn't listed", "B"], "atoms_that_move_A": [["Cu", 1.92], ["Cu", 1.81]], "Cu_at_the_top": {"height_A": 1.23, "neighbours_A": {"Cu": [2.33, 2.33, 2.4, 2.43, 2.47, 2.48, 2.54, 2.63]}, "next_atom_beyond_those_A": 3.06, "Voronoi_volume_A3": 12.8, "Bader_charge_e": -0.01}, "top_over_the_lowest_form_eV": {"r²SCAN": 0.61}}, {"hop": 2, "between_forms": ["C", "C"], "atoms_that_move_A": [["Cu", 1.87], ["Cu", 1.87]], "Cu_at_the_top": {"height_A": 1.23, "neighbours_A": {"Cu": [2.34, 2.34, 2.35, 2.44, 2.46, 2.54, 2.6], "Si": [2.5]}, "next_atom_beyond_those_A": 3.17, "Voronoi_volume_A3": 12.9, "Bader_charge_e": -0.01}, "top_over_its_two_ends_eV": {"r²SCAN": [0.45, 0.45]}, "top_over_the_lowest_form_eV": {"r²SCAN": 0.63}}, {"hop": 3, "between_forms": ["F", "C"], "atoms_that_move_A": [["Si", 1.76], ["Cu", 0.9]], "Si_at_the_top": {"height_A": 1.94, "neighbours_A": {"Cu": [2.26, 2.3, 2.34, 2.36, 2.37, 2.4]}, "next_atom_beyond_those_A": 2.74, "Voronoi_volume_A3": 12.3, "Bader_charge_e": 0.28}, "top_over_its_two_ends_eV": {"r²SCAN": [0.21, 0.5]}, "top_over_the_lowest_form_eV": {"r²SCAN": 0.69}}, {"hop": 4, "between_forms": ["D", "E"], "atoms_that_move_A": [["Cu", 2.57], ["Si", 2.47], ["Cu", 1.9]], "Si_at_the_top": {"height_A": 1.21, "neighbours_A": {"Cu": [2.38, 2.38, 2.41, 2.41, 2.42, 2.43, 2.56, 2.72, 2.72]}, "next_atom_beyond_those_A": 3.1, "Voronoi_volume_A3": 12.3, "Bader_charge_e": 0.19}, "top_over_its_two_ends_eV": {"r²SCAN": [0.49, 0.4]}, "top_over_the_lowest_form_eV": {"r²SCAN": 0.75}}, {"hop": 5, "between_forms": ["F", "G"], "atoms_that_move_A": [["Cu", 2.06], ["Cu", 0.84]], "Cu_at_the_top": {"height_A": 2.83, "neighbours_A": {"Si": [2.3], "Cu": [2.4, 2.43, 2.45, 2.49, 2.58, 2.59, 2.68, 2.81, 2.88]}, "next_atom_beyond_those_A": 3.11, "Voronoi_volume_A3": 13.3, "Bader_charge_e": 0.0}, "top_over_its_two_ends_eV": {"r²SCAN": [0.47, 0.12]}, "top_over_the_lowest_form_eV": {"r²SCAN": 0.95}}, {"hop": 6, "between_forms": ["one that isn't listed", "one that isn't listed"], "atoms_that_move_A": [["Cu", 2.6], ["Cu", 2.55], ["Cu", 2.08]], "Cu_at_the_top": {"height_A": 1.26, "neighbours_A": {"Cu": [2.34, 2.35, 2.36, 2.36, 2.37, 2.4, 2.46, 2.65, 2.67, 2.69, 2.69]}, "next_atom_beyond_those_A": 3.67, "Voronoi_volume_A3": 11.0, "Bader_charge_e": -0.08}, "top_over_the_lowest_form_eV": {"r²SCAN": 0.95}}, {"hop": 7, "between_forms": ["A", "G"], "atoms_that_move_A": [["Cu", 2.38], ["Cu", 2.37], ["Cu", 2.12]], "Cu_at_the_top": {"height_A": 3.63, "neighbours_A": {"Cu": [2.4, 2.4, 2.52, 2.52, 2.52, 2.52, 2.54, 2.58]}, "next_atom_beyond_those_A": 2.87, "Voronoi_volume_A3": 12.9, "Bader_charge_e": 0.04}, "top_over_its_two_ends_eV": {"r²SCAN": [1.0, 0.17]}, "top_over_the_lowest_form_eV": {"r²SCAN": 1.0}}], "lowest_route_along_[001]": {"hops_in_a_repeat": 9, "repeat_A": {"[001]": 3.58, "[2-30]": 0.0}, "highest_hop": 3, "migration_barrier_eV": {"r²SCAN": 0.69, "PBEsol": 0.68, "RPBE": 0.61}}, "lowest_route_along_[2-30]": {"hops_in_a_repeat": 14, "repeat_A": {"[001]": 1.79, "[2-30]": 6.45}, "highest_hop": 7, "migration_barrier_eV": {"r²SCAN": 1.0, "PBEsol": 1.06, "RPBE": 0.89}}}, {"defect": "Si as an interstitial, or on a site beside an interstitial Cu atom", "searched": {"PET-MAD": {"starts": 147, "forms": 37, "paths": 345}, "r²SCAN": {"forms": 10, "paths": 10, "further_tops_looked_at": 10}}, "forms": [{"form": "A", "Si": {"height_A": 1.21, "neighbours_A": {"Cu": [2.26, 2.34, 2.35, 2.35, 2.4, 2.41, 2.41, 2.41, 2.42]}, "next_atom_beyond_those_A": 3.15, "Voronoi_volume_A3": 10.7, "from_the_nearest_Cu_site_A": 0.38, "Bader_charge_e": 0.2}, "Cu_atom_farthest_off_a_site": {"height_A": 0.02, "neighbours_A": {"Cu": [2.24, 2.25, 2.4, 2.4, 2.48, 2.48, 2.49, 2.49, 2.58, 2.64, 2.81]}, "next_atom_beyond_those_A": 3.41, "Voronoi_volume_A3": 10.8, "from_the_nearest_Cu_site_A": 1.73}, "Si_to_that_A": 4.91, "host_atoms_well_off_their_sites": 1, "over_the_lowest_form_eV": {"r²SCAN": 0.0}}, {"form": "B", "Si": {"height_A": 0.0, "neighbours_A": {"Cu": [2.21, 2.21, 2.36, 2.36, 2.36, 2.36, 2.4, 2.4, 2.42]}, "next_atom_beyond_those_A": 3.17, "Voronoi_volume_A3": 10.2, "from_the_nearest_Cu_site_A": 1.83, "Bader_charge_e": 0.31}, "over_the_lowest_form_eV": {"r²SCAN": 0.06}}, {"form": "C", "Si": {"height_A": 1.17, "neighbours_A": {"Cu": [2.31, 2.37, 2.39, 2.44, 2.44, 2.47, 2.5, 2.52, 2.53, 2.54, 2.74]}, "next_atom_beyond_those_A": 3.33, "Voronoi_volume_A3": 11.1, "from_the_nearest_Cu_site_A": 0.04, "Bader_charge_e": 0.18}, "Cu_atom_farthest_off_a_site": {"height_A": 0.01, "neighbours_A": {"Cu": [2.24, 2.24, 2.39, 2.39, 2.46, 2.48, 2.48, 2.57, 2.8, 2.8], "Si": [2.47]}, "next_atom_beyond_those_A": 3.37, "Voronoi_volume_A3": 10.8, "from_the_nearest_Cu_site_A": 1.75}, "Si_to_that_A": 2.47, "host_atoms_well_off_their_sites": 1, "over_the_lowest_form_eV": {"r²SCAN": 0.21}}, {"form": "D", "Si": {"height_A": 0.0, "neighbours_A": {"Cu": [2.47, 2.47, 2.48, 2.48, 2.48, 2.49, 2.53, 2.53, 2.54, 2.54, 2.54]}, "next_atom_beyond_those_A": 3.44, "Voronoi_volume_A3": 11.8, "from_the_nearest_Cu_site_A": 0.11, "Bader_charge_e": 0.11}, "Cu_atom_farthest_off_a_site": {"height_A": 0.0, "neighbours_A": {"Cu": [2.24, 2.24, 2.39, 2.4, 2.48, 2.48, 2.48, 2.48, 2.56, 2.77, 2.79]}, "next_atom_beyond_those_A": 3.39, "Voronoi_volume_A3": 10.8, "from_the_nearest_Cu_site_A": 1.75}, "Si_to_that_A": 4.17, "host_atoms_well_off_their_sites": 1, "over_the_lowest_form_eV": {"r²SCAN": 0.29}}, {"form": "E", "Si": {"height_A": 0.0, "neighbours_A": {"Cu": [2.46, 2.46, 2.46, 2.46, 2.49, 2.49, 2.5, 2.5, 2.5, 2.5, 2.56, 2.87]}, "next_atom_beyond_those_A": 3.51, "Voronoi_volume_A3": 11.2, "from_the_nearest_Cu_site_A": 0.09, "Bader_charge_e": 0.13}, "Cu_atom_farthest_off_a_site": {"height_A": 0.0, "neighbours_A": {"Cu": [2.25, 2.25, 2.4, 2.4, 2.49, 2.49, 2.49, 2.49, 2.74, 2.74], "Si": [2.56]}, "next_atom_beyond_those_A": 3.42, "Voronoi_volume_A3": 10.9, "from_the_nearest_Cu_site_A": 1.75}, "Si_to_that_A": 2.56, "host_atoms_well_off_their_sites": 1, "over_the_lowest_form_eV": {"r²SCAN": 0.37}}, {"form": "F", "Si": {"height_A": 0.0, "neighbours_A": {"Cu": [2.34, 2.45, 2.45, 2.54, 2.54, 2.56, 2.71, 2.71, 2.79, 2.8, 2.81, 2.81]}, "next_atom_beyond_those_A": 3.3, "Voronoi_volume_A3": 12.7, "from_the_nearest_Cu_site_A": 0.36, "Bader_charge_e": 0.12}, "Cu_atom_farthest_off_a_site": {"height_A": 0.0, "neighbours_A": {"Cu": [2.25, 2.26, 2.41, 2.49, 2.49, 2.57, 2.57, 2.66, 2.67, 2.67], "Si": [2.34]}, "next_atom_beyond_those_A": 3.5, "Voronoi_volume_A3": 11.0, "from_the_nearest_Cu_site_A": 1.74}, "Si_to_that_A": 2.34, "host_atoms_well_off_their_sites": 1, "over_the_lowest_form_eV": {"r²SCAN": 0.39}}], "lowest_form_over_the_lowest_state_of_Si_here_eV": {"r²SCAN": 0.25, "PBEsol": 0.24, "RPBE": 0.21}, "main_hops": [{"hop": 1, "between_forms": ["C", "C"], "atoms_that_move_A": [["Cu", 2.42], ["Cu", 2.42]], "Cu_at_the_top": {"height_A": 0.16, "neighbours_A": {"Cu": [2.25, 2.33, 2.36, 2.46, 2.46, 2.48, 2.6, 2.64, 2.65], "Si": [2.3]}, "next_atom_beyond_those_A": 3.3, "Voronoi_volume_A3": 11.3, "Bader_charge_e": -0.1}, "top_over_its_two_ends_eV": {"r²SCAN": [0.7, 0.7]}, "top_over_the_lowest_form_eV": {"r²SCAN": 0.91}}, {"hop": 2, "between_forms": ["B", "C"], "atoms_that_move_A": [["Cu", 2.48], ["Si", 2.34]], "Si_at_the_top": {"height_A": 0.51, "neighbours_A": {"Cu": [2.21, 2.25, 2.31, 2.39, 2.4, 2.43, 2.55, 2.61]}, "next_atom_beyond_those_A": 3.0, "Voronoi_volume_A3": 11.8, "Bader_charge_e": 0.33}, "top_over_its_two_ends_eV": {"r²SCAN": [0.91, 0.76]}, "top_over_the_lowest_form_eV": {"r²SCAN": 0.97}}, {"hop": 3, "between_forms": ["F", "E"], "atoms_that_move_A": [["Si", 2.74], ["Cu", 2.74], ["Cu", 1.96]], "Si_at_the_top": {"height_A": 0.0, "neighbours_A": {"Cu": [2.29, 2.3, 2.3, 2.34, 2.38, 2.38]}, "next_atom_beyond_those_A": 2.8, "Voronoi_volume_A3": 12.1, "Bader_charge_e": 0.3}, "top_over_its_two_ends_eV": {"r²SCAN": [1.01, 1.03]}, "top_over_the_lowest_form_eV": {"r²SCAN": 1.4}}, {"hop": 4, "between_forms": ["D", "D"], "atoms_that_move_A": [["Cu", 2.69], ["Cu", 2.65], ["Cu", 2.11]], "Cu_at_the_top": {"height_A": 0.0, "neighbours_A": {"Cu": [2.34, 2.35, 2.35, 2.41, 2.42, 2.42, 2.79, 2.79, 2.86, 2.86]}, "next_atom_beyond_those_A": 3.36, "Voronoi_volume_A3": 12.6, "Bader_charge_e": 0.01}, "top_over_its_two_ends_eV": {"r²SCAN": [1.17, 1.17]}, "top_over_the_lowest_form_eV": {"r²SCAN": 1.46}}], "lowest_route_along_[001]": {"hops_in_a_repeat": 3, "repeat_A": {"[001]": 3.58, "[2-30]": 0.0}, "highest_hop": 2, "migration_barrier_eV": {"r²SCAN": 0.97, "PBEsol": 0.96, "RPBE": 0.84}}, "lowest_route_along_[2-30]": {"hops_in_a_repeat": 5, "repeat_A": {"[001]": 1.79, "[2-30]": 6.45}, "highest_hop": 4, "migration_barrier_eV": {"r²SCAN": 1.46, "PBEsol": 1.52, "RPBE": 1.31}}}], "result": {"in the perfect crystal": {"carried_in_r²SCAN_by": "Si in place of Cu, with one Cu vacancy", "activation_energy_eV": {"r²SCAN": 1.82, "PBEsol": 1.87, "RPBE": 1.56}}, "along [001]": {"carried_in_r²SCAN_by": "Si in place of Cu, with one Cu vacancy", "activation_energy_eV": {"r²SCAN": 0.88, "PBEsol": 0.86, "RPBE": 0.74}}, "along [2-30]": {"carried_in_r²SCAN_by": "Si in place of Cu, with one Cu vacancy", "activation_energy_eV": {"r²SCAN": 1.2, "PBEsol": 1.25, "RPBE": 1.01}}, "segregation_energy_eV_negative_if_bound": {"r²SCAN": -0.31, "PBEsol": -0.31, "RPBE": -0.31}, "easiest_top_over_the_lowest_state_in_the_perfect_crystal_eV": {"r²SCAN": 0.57, "PBEsol": 0.55, "RPBE": 0.42}, "easiest_direction_less_the_perfect_crystal_eV": {"r²SCAN": -0.94, "PBEsol": -1.01, "RPBE": -0.82}, "agreement": "The methods agree on the sign. In r²SCAN, PBEsol and RPBE the activation energy is lower along the boundary. They span 0.19 eV, or 19% of the largest.", "with_the_segregation_energy_counted": {"about": "That difference plus the segregation energy is the change in the activation energy of the flux of Si, while it's dilute and in equilibrium with the perfect crystal. A strongly bound one soon fills its sites, and then gains less.", "easiest_direction_less_the_perfect_crystal_eV": {"r²SCAN": -1.25, "PBEsol": -1.32, "RPBE": -1.13}, "agreement": "The methods agree on the sign. In r²SCAN, PBEsol and RPBE that flux has a lower activation energy along the boundary. They span 0.19 eV, or 14% of the largest."}, "log10_rates": {"about": "The common logarithm of (kT/h) exp(−E/kT), per second, with that activation energy as E. The prefactor is assumed, and entropies and correlation are left out, so it may be off by a few powers of ten.", "at_100_C": {"easiest direction": {"r²SCAN": 1.0, "PBEsol": 1.3, "RPBE": 2.9, "spread": 1.9}, "perfect crystal": {"r²SCAN": -11.7, "PBEsol": -12.4, "RPBE": -8.2, "spread": 4.2}}, "at_400_C": {"easiest direction": {"r²SCAN": 6.6, "PBEsol": 6.7, "RPBE": 7.6, "spread": 1.0}, "perfect crystal": {"r²SCAN": -0.5, "PBEsol": -0.9, "RPBE": 1.5, "spread": 2.4}}}}, "structures": {"of": "Si in place of Cu, with one Cu vacancy, at the boundary, relaxed in r²SCAN", "cell_A": [[5.3635, 6.4461, 0.0], [-5.3635, 6.4461, 0.0], [0.0, 0.0, 25.2424]], "boundary_at_z_A": 12.62, "symbols": "Cu Cu Cu Cu Cu Cu Cu Cu Cu Cu Cu Cu Cu Cu Cu Cu Cu Cu Cu Cu Cu Cu Cu Cu Cu Cu Cu Cu Cu Cu Cu Cu Cu Cu Cu Cu Cu Cu Cu Cu Cu Cu Cu Cu Cu Cu Cu Cu Cu Cu Cu Cu Cu Cu Cu Cu Cu Cu Cu Cu Cu Cu Cu Cu Cu Cu Cu Cu Cu Cu Cu Cu Cu Cu Cu Cu Cu Cu Cu Cu Cu Cu Cu Cu Cu Cu Cu Cu Cu Cu Cu Cu Cu Cu Cu Cu Cu Cu Cu Cu Cu Cu Cu Cu Cu Cu Cu Cu Cu Cu Cu Cu Cu Cu Cu Cu Cu Cu Cu Cu Cu Cu Cu Cu Cu Cu Cu Cu Cu Cu Cu Cu Cu Cu Cu Cu Cu Cu Cu Cu Cu Cu Cu Cu Cu Cu Cu Cu Si", "lowest_form_A": [[-0.0, 8.95, 0.0], [1.79, 12.72, 0.0], [-0.0, 11.37, 1.13], [1.79, 7.45, 1.27], [1.79, 9.88, 1.74], [1.79, 9.88, 23.51], [1.79, 7.45, 23.97], [-0.0, 11.37, 24.11], [1.79, 2.5, 0.0], [3.58, 6.27, 0.0], [1.79, 4.93, 1.13], [3.58, 1.01, 1.27], [3.58, 3.43, 1.74], [3.58, 3.43, 23.51], [3.58, 1.01, 23.97], [1.79, 4.93, 24.11], [3.58, 8.95, 0.0], [5.36, 12.72, 0.0], [3.58, 11.37, 1.13], [5.36, 7.45, 1.27], [5.36, 9.88, 1.74], [5.36, 9.88, 23.51], [5.36, 7.45, 23.97], [3.58, 11.37, 24.11], [1.79, 12.38, 2.46], [0.0, 8.44, 2.73], [0.0, 10.85, 3.45], [1.8, 6.93, 3.83], [1.8, 9.38, 4.3], [1.79, 11.84, 4.9], [0.01, 7.9, 5.27], [0.0, 10.34, 5.89], [-1.8, 6.39, 6.33], [1.81, 8.87, 6.79], [1.8, 11.3, 7.39], [0.02, 7.37, 7.72], [0.02, 9.83, 8.4], [0.01, 12.26, 8.82], [1.84, 8.39, 9.2], [1.88, 10.8, 9.96], [-0.02, 6.9, 10.15], [0.15, 9.37, 11.07], [0.03, 11.86, 11.34], [-0.01, 6.8, 12.59], [1.84, 10.57, 12.67], [1.84, 8.17, 13.6], [0.0, 12.03, 13.87], [0.01, 9.59, 14.33], [0.01, 7.11, 15.02], [1.79, 11.02, 15.32], [1.82, 8.58, 15.97], [-0.01, 12.49, 16.4], [-0.0, 10.03, 16.86], [0.0, 7.56, 17.46], [1.78, 11.49, 17.86], [1.8, 9.02, 18.42], [-1.8, 6.54, 18.9], [-0.0, 10.47, 19.35], [0.0, 8.01, 19.95], [1.78, 11.95, 20.34], [1.79, 9.46, 20.93], [1.79, 7.0, 21.41], [-0.0, 10.91, 21.79], [0.0, 8.48, 22.51], [1.79, 12.42, 22.78], [3.58, 5.94, 2.46], [1.78, 1.99, 2.72], [1.78, 4.4, 3.45], [3.57, 0.49, 3.83], [3.57, 2.93, 4.3], [3.58, 5.39, 4.91], [1.77, 1.45, 5.28], [1.78, 3.9, 5.9], [-0.0, -0.08, 6.32], [3.56, 2.42, 6.76], [3.57, 4.84, 7.43], [1.74, 0.92, 7.76], [1.74, 3.38, 8.45], [1.79, 5.83, 8.84], [3.57, 1.9, 9.11], [3.56, 4.22, 10.03], [1.76, 0.44, 10.17], [1.75, 5.3, 11.36], [3.5, 1.64, 11.4], [1.77, 0.3, 12.56], [3.59, 4.01, 12.63], [3.55, 1.68, 13.69], [1.77, 5.6, 13.9], [1.71, 3.15, 14.25], [1.71, 0.66, 14.97], [3.56, 4.56, 15.29], [3.55, 2.14, 16.01], [1.81, 6.08, 16.4], [1.76, 3.6, 16.84], [1.75, 1.11, 17.44], [3.57, 5.04, 17.85], [3.56, 2.58, 18.44], [-0.01, 0.08, 18.9], [1.78, 4.03, 19.35], [1.78, 1.56, 19.94], [3.57, 5.5, 20.34], [3.57, 3.01, 20.93], [3.57, 0.56, 21.41], [1.78, 4.47, 21.79], [1.78, 2.03, 22.51], [3.57, 5.97, 22.78], [5.37, 12.39, 2.46], [3.58, 8.44, 2.73], [3.58, 10.85, 3.45], [5.36, 6.92, 3.82], [5.36, 9.37, 4.31], [5.37, 11.86, 4.91], [3.59, 7.89, 5.28], [3.6, 10.35, 5.88], [1.81, 6.38, 6.34], [5.36, 8.86, 6.83], [5.37, 11.33, 7.39], [3.61, 7.35, 7.76], [3.62, 9.84, 8.39], [3.57, 12.31, 8.81], [5.33, 8.35, 9.38], [5.3, 10.79, 9.98], [3.62, 6.8, 10.17], [3.74, 9.23, 11.29], [3.57, 11.93, 11.36], [6.73, 9.2, 11.35], [3.58, 6.61, 12.56], [5.28, 10.67, 12.74], [5.31, 8.17, 13.29], [3.55, 12.08, 13.91], [3.61, 9.62, 14.33], [3.62, 7.09, 14.96], [5.36, 11.07, 15.35], [5.35, 8.59, 15.88], [3.55, 12.53, 16.4], [3.59, 10.05, 16.87], [3.6, 7.55, 17.43], [5.36, 11.52, 17.85], [5.36, 9.03, 18.4], [1.8, 6.54, 18.9], [3.58, 10.48, 19.35], [3.58, 8.01, 19.94], [5.36, 11.96, 20.34], [5.36, 9.46, 20.92], [5.36, 7.0, 21.41], [3.58, 10.91, 21.79], [3.58, 8.48, 22.51], [5.36, 12.42, 22.78], [1.84, 7.74, 11.39]], "top_of_the_easiest_route_A": [[0.0, 8.95, 0.0], [1.79, 12.72, 0.0], [0.0, 11.37, 1.13], [1.79, 7.45, 1.27], [1.79, 9.88, 1.74], [1.79, 9.88, 23.51], [1.79, 7.45, 23.97], [0.0, 11.37, 24.11], [1.79, 2.5, 0.0], [3.58, 6.27, 0.0], [1.79, 4.93, 1.13], [3.58, 1.01, 1.27], [3.58, 3.43, 1.74], [3.58, 3.43, 23.51], [3.58, 1.01, 23.97], [1.79, 4.93, 24.11], [3.58, 8.95, 0.0], [5.36, 12.72, 0.0], [3.58, 11.37, 1.13], [5.36, 7.45, 1.27], [5.36, 9.88, 1.74], [5.36, 9.88, 23.51], [5.36, 7.45, 23.97], [3.58, 11.37, 24.11], [1.79, 12.4, 2.47], [0.0, 8.45, 2.73], [0.01, 10.88, 3.46], [1.78, 6.95, 3.83], [1.78, 9.41, 4.3], [1.81, 11.89, 4.93], [0.01, 7.94, 5.31], [0.01, 10.41, 5.89], [-1.74, 6.43, 6.38], [1.79, 8.94, 6.8], [1.84, 11.4, 7.43], [0.03, 7.44, 7.84], [0.01, 9.92, 8.37], [-0.04, 12.35, 8.82], [1.85, 8.51, 9.24], [1.77, 10.88, 9.92], [0.13, 9.39, 11.1], [-0.02, 11.94, 11.34], [-0.01, 6.27, 12.65], [1.62, 10.59, 12.76], [1.6, 8.06, 13.19], [-0.01, 12.02, 13.93], [0.02, 9.52, 14.37], [0.02, 6.99, 14.97], [1.76, 10.98, 15.38], [1.76, 8.49, 15.87], [-0.01, 12.47, 16.42], [0.01, 9.97, 16.89], [0.0, 7.48, 17.44], [1.79, 11.45, 17.87], [1.78, 8.97, 18.4], [-1.78, 6.48, 18.9], [0.0, 10.44, 19.36], [0.0, 7.97, 19.94], [1.79, 11.93, 20.34], [1.79, 9.43, 20.92], [1.78, 6.98, 21.41], [0.0, 10.89, 21.79], [0.0, 8.46, 22.51], [1.79, 12.41, 22.78], [3.58, 5.95, 2.47], [1.79, 2.0, 2.73], [1.79, 4.42, 3.45], [3.59, 0.51, 3.84], [3.59, 2.96, 4.3], [3.57, 5.44, 4.92], [1.8, 1.48, 5.28], [1.78, 3.94, 5.88], [-0.0, -0.02, 6.34], [3.6, 2.48, 6.78], [3.53, 4.92, 7.42], [1.82, 0.97, 7.74], [1.75, 3.44, 8.4], [1.7, 5.86, 8.89], [3.56, 2.03, 9.17], [3.62, 4.34, 9.97], [1.78, 0.48, 10.14], [2.08, 2.75, 11.31], [1.89, 5.21, 11.45], [3.89, 1.04, 11.22], [1.81, 0.3, 12.55], [3.74, 4.06, 12.71], [3.67, 1.61, 13.51], [1.86, 5.49, 13.94], [1.85, 3.04, 14.27], [1.82, 0.59, 15.01], [3.6, 4.51, 15.36], [3.6, 2.06, 15.94], [1.77, 5.98, 16.41], [1.79, 3.52, 16.84], [1.8, 1.05, 17.45], [3.57, 5.0, 17.87], [3.58, 2.52, 18.42], [-0.01, 0.04, 18.9], [1.78, 3.98, 19.34], [1.79, 1.53, 19.94], [3.57, 5.47, 20.34], [3.58, 2.98, 20.92], [3.58, 0.54, 21.41], [1.78, 4.44, 21.79], [1.79, 2.02, 22.51], [3.57, 5.96, 22.78], [5.36, 12.39, 2.46], [3.57, 8.45, 2.73], [3.57, 10.87, 3.45], [5.37, 6.95, 3.84], [5.36, 9.4, 4.29], [5.36, 11.88, 4.9], [3.56, 7.93, 5.27], [3.58, 10.39, 5.88], [1.76, 6.42, 6.35], [5.36, 8.91, 6.75], [5.36, 11.36, 7.4], [3.53, 7.41, 7.74], [3.61, 9.94, 8.41], [3.73, 12.38, 9.0], [5.32, 8.36, 9.11], [5.39, 10.63, 10.11], [3.48, 6.89, 10.18], [3.11, 9.13, 11.38], [3.49, 11.57, 11.44], [5.3, 8.05, 11.39], [3.56, 6.72, 12.58], [5.35, 10.27, 12.67], [5.36, 8.02, 13.69], [3.49, 11.94, 13.93], [3.44, 9.46, 14.2], [3.51, 7.03, 15.0], [5.34, 10.9, 15.25], [5.35, 8.51, 16.0], [3.59, 12.44, 16.41], [3.55, 9.96, 16.82], [3.55, 7.49, 17.44], [5.36, 11.42, 17.84], [5.35, 8.97, 18.43], [1.78, 6.48, 18.9], [3.57, 10.43, 19.34], [3.57, 7.97, 19.94], [5.36, 11.92, 20.33], [5.36, 9.43, 20.93], [5.36, 6.98, 21.41], [3.57, 10.89, 21.79], [3.57, 8.46, 22.51], [5.36, 12.41, 22.78], [0.8, 7.13, 10.68]]}, "notes_on_the_results": {"doubts": ["For Si in place of Cu, with one Cu vacancy, at the boundary: at its highest point along [2-30] the two sides have sheared by 0.5 Å, which one defect couldn't do to a wide boundary, so that barrier may depend on the cell's width.", "For Si in place of Cu, with one Cu vacancy, at the boundary: its highest hop along [2-30] moves 3 atoms at once, by 6.9 Å in all, in a cell only 8.4 Å wide, so its barrier may depend on that width.", "For Si as an interstitial, or on a site beside an interstitial Cu atom, at the boundary: its highest hop along [2-30] moves 3 atoms at once, by 7.4 Å in all, in a cell only 8.4 Å wide, so its barrier may depend on that width."]}, "run_times": ["search for forms and paths on the learned potential PET-MAD, 19 runs (107 to 151 atoms): 2 to 3,763 s each on 8 vCPUs (AMD EPYC, AMD EPYC 9755, Intel Xeon).", "search for forms and paths on the learned potential PET-MAD, 3 runs (149 to 151 atoms): 33 to 3,314 s each on 16 vCPUs (AMD EPYC 9755, Intel Xeon).", "force constants on the learned potential PET-MAD, from which DFT's optimiser starts, 19 runs (149 to 151 atoms): 44 to 238 s each on 8 vCPUs (AMD EPYC, AMD EPYC 9755, Intel Xeon).", "r²SCAN relaxations of forms, paths and saddles in the DFT code, 22 runs (149 to 151 atoms): 11 to 116 s each on one H100.", "r²SCAN single point, with a search for lower electronic states, in the DFT code, 24 runs (149 to 151 atoms): 47 to 64 s each on one H100.", "PBEsol stresses of the perfect crystal, for its lattice, in the DFT code (1 atoms): 4 s on 16 vCPUs (AMD EPYC).", "PBEsol single point, with a search for lower electronic states, in the DFT code, 11 runs (149 to 151 atoms): 22 to 29 s each on one H100.", "RPBE stresses of the perfect crystal, for its lattice, in the DFT code (1 atoms): 5 s on 16 vCPUs (AMD EPYC).", "RPBE single point, with a search for lower electronic states, in the DFT code, 11 runs (149 to 151 atoms): 25 to 39 s each on one H100.", "r²SCAN single point, with a search for lower electronic states, in the DFT code, 2 runs (108 to 151 atoms): 371 to 971 s each on 16 vCPUs (AMD EPYC, Intel Xeon 6975P-C).", "r²SCAN single point, with a search for lower electronic states, in the DFT code, 6 runs (107 to 150 atoms): 30 to 49 s each on one H200.", "PBEsol single point, with a search for lower electronic states, in the DFT code (150 atoms): 27 s on one H200.", "RPBE single point, with a search for lower electronic states, in the DFT code (150 atoms): 25 s on one H200.", "r²SCAN relaxations of forms, paths and saddles in the DFT code, 5 runs (107 to 108 atoms): 242 to 568 s each on 8 vCPUs (AMD EPYC, Intel Xeon).", "PBEsol single point, with a search for lower electronic states, in the DFT code, 5 runs (107 to 108 atoms): 311 to 605 s each on 8 vCPUs (AMD EPYC, Intel Xeon).", "RPBE single point, with a search for lower electronic states, in the DFT code, 5 runs (107 to 108 atoms): 339 to 707 s each on 8 vCPUs (AMD EPYC, Intel Xeon)."]}